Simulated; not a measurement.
{"formula": "Hf3C2N", "space_group": "Immm", "property": "surface energy and work function", "of": {"face": "(0 0 1)", "termination": "half a plane of HfN, with HfC at 1.64 Å beneath it as cut"}, "method": {"name": "r²SCAN on a slab", "program": "dft", "known_error": "In our r²SCAN tests, work functions were 0.2 eV too low on average and up to 0.7 (37 faces of 16 crystals), and five elements' mean surface energies within 21% of measurement; compounds' are untested."}, "notes": ["The surface stress is rough: in our test on one face of a metal, it went from 0.8 to 1.9 N/m with the mesh and the thickness.", "The cut leaves half of one plane on each side, and a face that ends in a whole plane can have very different values.", "The cut breaks 46.7 Hf–Hf (3.24 to 3.29 Å), 13.4 Hf–C (2.31 Å) and 13.4 Hf–N (2.32 Å) bonds per nm², for the two new faces together.", "The slab is bare and stoichiometric. A learned potential (PET-OMat) chose its cut and starting positions, from which r²SCAN relaxed it. A reconstruction may have been missed, and no other thickness was tried.", "The values leave out spin–orbit coupling."], "structure": {"cell": {"a": 3.257, "b": 4.599, "c": 9.773}, "sites": [["Hf", "2a", 0, 0, 0], ["Hf", "4i", 0, 0, 0.3316], ["C", "4j", 0.5, 0, 0.167], ["N", "2d", 0.5, 0, 0.5]], "relaxed_in": "r²SCAN", "starting_structure": "a calculated one from the Alexandria database", "slab": {"atoms": 36, "thickness_A": 14.7, "surface_cell": {"a": 4.6, "b": 6.51, "gamma": 90.0}}}, "values": {"surface_energy_J_per_m2": 2.55, "work_function_eV": 2.42, "tensile_surface_stress_averaged_over_directions_N_per_m": 0.8, "outer_atoms_move_out_from_slab_middle_A": {"N": -0.17, "Hf": -0.23}}, "ground_state": {"method": "r²SCAN", "program": "dft", "energy_above_hull_meV_per_atom": 0, "magnetic_order": "none"}, "run_times": {"this_property": ["The learned potential PET-OMat, first guess at the structure, which DFT may not use (6 atoms): 7 s on 4 vCPUs (AMD EPYC).", "The learned potential PET-OMat, screening and relaxations of candidate slabs, 3 runs (at most 112 atoms): from 35 s (1 face) to 1.9 min (14 faces) on 16 vCPUs (AMD EPYC), summing to 3.3 min.", "r²SCAN relaxation in a fixed cell, 4 runs (cell with vacuum): from 30 s (36 atoms, 48 k-points, 5 steps) to 2.6 min (24 atoms, 84 k-points, 6 steps) on 16 vCPUs, summing to 6.1 min.", "r²SCAN single point, 7 runs: from 44 s (6 atoms, 2,958 k-points) to 3.7 min (48 atoms, 90 k-points, cell with vacuum) on 16 vCPUs, summing to 11 min.", "r²SCAN single point (6 atoms, 2,720 k-points): 92 s on 4 vCPUs (Intel Xeon).", "Together these used 5.6 vCPU-hours.", "These runs were for 4 cuts of its faces together."]}}